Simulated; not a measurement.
{"formula": "Rb3TeS2", "space_group": "P-62m", "property": "refractive index and optical absorption", "method": {"name": "r²SCAN+rVV10 by independent particles, moved to HSE06's gap, without excitons, local fields, phonons or spin–orbit coupling", "program": "dft", "known_error": "In our tests on 54 crystals with direct gaps over 1.2 eV, it missed the refractive index measured below the gap by 3% on average, while Abbe numbers were about a quarter too high, and absorption near the edge was often only half the measured."}, "notes": ["Local fields, which are strong in a molecule or a molecular ion, would lower the index most along its bonds, and can halve the birefringence. If p, d or f levels of Te form a band edge, spin–orbit coupling mixes them, which can brighten a weak or forbidden transition, though not one that parity forbids.", "The onsets share the error of HSE06's gap. In our tests on 150 semiconductors to which it gave 1 to 4 eV, HSE06 missed the measured gap by 0.3 eV on average, and was up to about 1 eV too narrow in ionic ones.", "The remaining notes are on the crystal's structure and ground state.", "Without spin–orbit coupling, a narrow gap in r²SCAN+rVV10 of a compound of Sb, Te, Hg or Tl can be too wide as well as too narrow.", "With spin–orbit coupling a gap in r²SCAN+rVV10 is usually too narrow, so it needn't be nearer the real one than the gap without."], "caution": "Some of these results are doubtful; see the notes after them.", "values": {"refractive_index_at_long_wavelengths": 1.95, "electronic_permittivity": 3.8, "refractive_index_at_589_nm": 2.11, "refractive_index_at_589_nm_by_polarisation": {"across c": 1.83, "along c": 2.59}, "birefringence_at_long_wavelengths": 0.5, "birefringence_at_589_nm": 0.76, "abbe_number": null, "onset_of_direct_absorption_at_1_per_μm_eV": 2.94, "onset_above_band_gap_eV": 1.68, "onset_of_direct_absorption_at_10_per_μm_eV": 2.97, "direct_absorption_at_589_nm_per_μm": 0.32, "efficiency_of_an_ideal_solar_cell_0.5_μm_thick_by_direct_absorption_percent": 4.1}, "structure": {"cell": {"a": 9.24, "c": 6.233}, "sites": [["Rb", "3f", 0.3388, 0, 0], ["Rb", "3g", 0.6246, 0, 0.5], ["Te", "2e", 0, 0, 0.2779], ["S", "4h", "1/3", "2/3", 0.1723]], "relaxed_in": "r²SCAN+rVV10", "starting_structure": "a calculated one from the Open Quantum Materials Database"}, "ground_state": {"method": "r²SCAN+rVV10", "program": "dft", "energy_above_hull_meV_per_atom": 42, "magnetic_order": "none"}, "notes_on_the_results": {"notes": ["Every transition is moved up by 0.62 eV, which makes the least direct gap 1.78 eV, as in HSE06. The band gap in HSE06 is 1.26 eV, and without phonons nothing is absorbed between the two.", "The transition across r²SCAN+rVV10's least direct gap, at A, is forbidden or nearly so: its Kane energy 2|p|²/m is under 0.01 eV. The first transition at that point whose mean Kane energy is 1 eV or more lies 1.20 eV higher.", "Direct absorption that is under 1 per μm, but can still matter in a thick piece, begins at the least direct gap of 1.78 eV.", "The polarisations' onsets lie close together: their spread, from where one reaches 1 per μm to where all do, is 0.08 eV.", "Up to 9 eV, the mean ε₂, smoothed by 0.1 eV, has peaks of 5.3 at 3.1 eV and 6.9 at 6.5 eV.", "Light of 589 nm lies above the direct gap, so the index there is the real part of a complex one, which we haven't tested and which can change fast with the wavelength. The mean index rises by 0.2022 from 656 to 486 nm, for an Abbe number of 5.5, which doesn't count, since the crystal absorbs at or near those wavelengths.", "Sunlight (AM1.5G) offers 37.3 mA/cm² above the band gap of 1.26 eV, of which a film 500 nm thick on a mirror, with no reflection at its front, absorbs 4.9 by direct transitions. With only the radiative loss of a perfect absorber with that gap, a film's efficiency would be 4.1%. With so indirect a gap a real film also absorbs with a phonon's help, as silicon does, and could be far more efficient.", "Spin–orbit coupling, which is left out, narrows the band gap by 0.23 eV, but hardly changes the least direct one."]}, "run_times": {"this_property": ["HSE06 single point with band energies (12 atoms, 45 k-points, bands at 4 k-points): 43 s on 16 vCPUs (Intel Xeon).", "r²SCAN+rVV10 single point with independent-particle optics (12 atoms, 96 k-points, 133 bands, k·p interpolation between the k-points): 2.5 min on 4 vCPUs (Intel Xeon).", "r²SCAN+rVV10 single point with independent-particle optics (12 atoms, 96 k-points, 1 k-point for the optics, 22 empty bands): 62 s on 4 vCPUs (Intel Xeon).", "Together these used 26 vCPU-minutes."]}}